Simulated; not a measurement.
{"formula": "GdRh3Si2", "space_group": "P6/mmm", "property": "magnetic ground state among collinear orders", "method": {"name": "r²SCAN", "program": "dft", "known_error": "On compounds whose moments are Gd's in our tests, it told rightly whether a magnet has a net moment or is an antiferromagnet in 74 of 88, and gave a net moment to 14 of the 68 antiferromagnets. Its competing phases and elements may have used one too. Put on one zero, their energies agreed within 0.13 meV per atom in nine of ten, but about one magnetic run in fifty ended in another state."}, "notes": ["The moments are spins alone, and a site's is that within a sphere whose radius is about 0.4 of its atom's shortest bond.", "The polarisation is averaged over about 0.1 eV.", "A real form can lie above another if it is made at high pressure or temperature. DFT can also misrank two forms, as r²SCAN puts rutile above anatase, and hcp Co above bcc.", "r²SCAN can choose the wrong magnetic order in a metal."], "caution": "Some of these results are doubtful; see the notes after them.", "structure": {"cell": {"a": 5.518, "c": 3.639}, "sites": [["Gd", "1a", 0, 0, 0], ["Rh", "3g", 0.5, 0, 0.5], ["Si", "2c", "1/3", "2/3", 0]], "relaxed_in": "r²SCAN", "starting_structure": "a calculated one from the Materials Project"}, "values": {"magnetic_order": "ferromagnetic", "kind_of_order_is_decided_in_this_method": true, "net_moment_μB_per_formula_unit": 7.07, "magnetisation_T": 0.86, "site_moments_μB": {"Gd": 7.08, "Rh": -0.04}, "spin_polarisation_at_fermi_level_percent": 3, "list_of_orders": [{"order": "parallel spins", "energy_meV_per_magnetic_atom": 0}, {"order": "spins opposed in none of the Gd–Gd pairs at 3.63 Å and 2/3 at 5.52 Å", "energy_meV_per_magnetic_atom": 3.9}, {"order": "spins opposed in half of the Gd–Gd pairs at 3.63 Å and 2/3 at 5.52 Å", "energy_meV_per_magnetic_atom": 6.5}, {"order": "spins opposed in half of the Gd–Gd pairs at 3.63 Å and 1/3 at 5.52 Å", "energy_meV_per_magnetic_atom": 6.9}, {"order": "spins opposed in all of the Gd–Gd pairs at 3.63 Å and 2/3 at 5.52 Å", "energy_meV_per_magnetic_atom": 7.1}]}, "ground_state": {"method": "r²SCAN", "program": "dft", "energy_above_hull_meV_per_atom": 51}, "notes_on_the_results": {"notes": ["By their coarse meshes of k-points, the list's energies can be several meV off.", "The crystal lies 51 meV per atom above another structure of this formula, one built by analogy with a form of CeRh₃Si₂, in space group Imma.", "This is the lowest state found from seven collinear starts. The list's distances and energies, per Gd, are from rougher runs with fewer k-points, on the structure relaxed from parallel spins. With the two compared states relaxed and with the full k-points, the best other state of short period lies 5.8 meV per Gd higher. An order that turns over less often, as with two layers up and two down, lies closer to parallel spins, at +5.4 meV per Gd with the full k-points, but isn't counted as the best other state. The list leaves out further states, from +9.7 up."]}}